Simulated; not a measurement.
{"formula": "Tm4(Te4O10)(SO4)4", "space_group": "P-1", "property": "relaxed structure and formation energy", "method": {"name": "r²SCAN", "program": "our DFT code", "known_error": "On compounds of trivalent lanthanides with 4f in the core in our tests, it missed measured volumes by 1.5% and five formation enthalpies by 0.1 eV per atom on average. Its competing phases and elements may have used any of our builds. Put on one zero, their energies agreed within 0.13 meV per atom in nine of ten, but about one magnetic run in fifty ended in another state."}, "notes": ["The values with spin–orbit coupling rest on a further run, with no atom moved. All the others leave it out.", "The hull is built from a list of measured and predicted phases of these elements, in the same method. Most of those were relaxed by a learned potential and then loosely by DFT, which in a few left the potential's cell as it was.", "A label such as Tm1 counts that element's sites, in the structure's order.", "Our list of phases has no other structure of this formula, so none was compared.", "Tm is calculated as trivalent, with its 4f electrons held in the core, so their moment and levels are left out. Its PAW file is pslibrary's, regenerated with an added f projector that was set by agreement with VASP.", "Holding 4f in the core leaves false steps in formation energy from one lanthanide to the next. In our tests against measurement, and relative to La₂O₃, the sesquioxides in plain r²SCAN are bound too weakly by 0.4 eV for each Pr, 0.25 for Nd and 0.1 for Sm, and too strongly by up to 0.1 for Tb to Er and 0.2 for Tm. Gd's and Lu's, with 4f in the valence, are 0.15 and 0.2 too weak on that scale. The steps are smaller in alloys. The energy above the hull mostly cancels these steps. A frozen 4f shell overstates the lanthanides' contraction. In our r²SCAN tests against measured cells, insulators' volumes were typically 2% too large with Pr or Nd and 1 to 2% too small with Dy to Tm, against 0.5% too large with Y, La or Lu. Tm's empty 4f level may really lie below the conduction band, and narrow the gap.", "The gap in r²SCAN is usually too narrow, unless a real 4f level lies inside it.", "Its values with spin–orbit coupling are our DFT code's without it, plus the changes that VASP finds in r²SCAN, since our DFT code can't add it with our PAW files that hold 4f electrons in the core."], "structure": {"cell": {"a": 5.354, "b": 8.223, "c": 13.249, "alpha": 88.67, "beta": 87.47, "gamma": 72.76}, "sites": [["Tm", "2i", 0.0958, 0.2303, 0.3793], ["Tm", "2i", 0.2339, 0.2257, 0.8737], ["Te", "2i", 0.4495, 0.573, 0.3641], ["Te", "2i", 0.4581, 0.4447, 0.1164], ["S", "2i", 0.1152, 0.0839, 0.1263], ["S", "2i", 0.2684, 0.0779, 0.6211], ["O", "2i", 0.0526, 0.1891, 0.2185], ["O", "2i", 0.1294, 0.5886, 0.1327], ["O", "2i", 0.1034, 0.9835, 0.8925], ["O", "2i", 0.1505, 0.1667, 0.7147], ["O", "2i", 0.1534, 0.1968, 0.0426], ["O", "2i", 0.1498, 0.9443, 0.5978], ["O", "2i", 0.2172, 0.2068, 0.5383], ["O", "2i", 0.2534, 0.5659, 0.5768], ["O", "2i", 0.3092, 0.4016, 0.332], ["O", "2i", 0.3583, 0.944, 0.1391], ["O", "2i", 0.3898, 0.406, 0.9619], ["O", "2i", 0.4086, 0.419, 0.7727], ["O", "2i", 0.4473, 0.9947, 0.3685]], "relaxed_in": "r²SCAN", "before_relaxation": {"source": "a measured one from the Crystallography Open Database", "space_group": "P-1", "cell": {"a": 5.291, "b": 8.225, "c": 13.159, "alpha": 89, "beta": 87.64, "gamma": 72.33}, "sites": [["Tm", "2i", 0.0914, 0.2341, 0.38], ["Tm", "2i", 0.2399, 0.2206, 0.8734], ["Te", "2i", 0.4405, 0.5779, 0.3665], ["Te", "2i", 0.4606, 0.4473, 0.1175], ["S", "2i", 0.0988, 0.0899, 0.1255], ["S", "2i", 0.2684, 0.0743, 0.6219], ["O", "2i", 0.0346, 0.1938, 0.2189], ["O", "2i", 0.1247, 0.5851, 0.134], ["O", "2i", 0.1268, 0.9705, 0.8955], ["O", "2i", 0.1351, 0.1585, 0.7147], ["O", "2i", 0.1451, 0.2015, 0.0439], ["O", "2i", 0.1626, 0.9376, 0.5928], ["O", "2i", 0.2214, 0.2055, 0.5406], ["O", "2i", 0.2589, 0.558, 0.5717], ["O", "2i", 0.3096, 0.4044, 0.3323], ["O", "2i", 0.3375, 0.9455, 0.1392], ["O", "2i", 0.3967, 0.402, 0.9621], ["O", "2i", 0.4114, 0.4149, 0.7698], ["O", "2i", 0.4447, 0.9932, 0.3633]]}}, "values": {"formation_energy_eV_per_atom": -2.128, "energy_above_hull_meV_per_atom": 0, "band_gap_eV": 4.28, "gap_is_direct": false, "least_direct_gap_eV": 4.29, "density_g_per_cm3": 5.16, "volume_Å3_per_atom": 14.64, "magnetic_order_without_4f_moments": "none", "formation_energy_with_spin_orbit_eV_per_atom": -2.12, "band_gap_with_spin_orbit_eV": 4.24, "least_direct_gap_with_spin_orbit_eV": 4.25, "dimensions_of_bonding": 3, "is_polar": false, "nearest_neighbours_Å": {"S–O": 1.47, "Te–O": 1.81, "Tm–O": 2.09}, "neighbours": {"Tm1": "6 O at 2.13 to 2.27 Å [TmO₆ octahedron, angles 80 to 105°]", "Tm2": "7 O at 2.09 to 2.42 Å [TmO₇ pentagonal bipyramid]", "Te1": "3 O (1 at 1.85, 1 at 1.86 and 1 at 1.94 Å) [TeO₃ trigonal pyramid]", "Te2": "4 O (1 at 1.81, 1 at 1.93 and 2 at 2.14 Å)", "S1 and S2": "4 O at 1.47 to 1.48 Å", "O1, O3, O4, O5, O6, O7, O10 and O13": "1 S at 1.47 to 1.48 Å and 1 Tm at 2.20 to 2.30 Å", "O2, O8 and O9": "1 Te at 1.81 to 1.86 Å and 1 Tm at 2.09 to 2.18 Å", "O11 and O12": "2 Te at 1.93 to 2.14 Å and 1 Tm at 2.27 to 2.42 Å"}, "lowest_mixture_of_other_formulas": [{"formula": "Tm2Te4SO14", "space_group": "P-1", "share_of_atoms": 0.553, "formation_energy_eV_per_atom": -1.936}, {"formula": "Tm2(SO4)3", "space_group": "Pbcn", "share_of_atoms": 0.447, "formation_energy_eV_per_atom": -2.352, "structure_is_from": "the Materials Project"}], "energy_above_that_mixture_meV_per_atom": -6}, "measured": ["Measured at 100 K: a = 5.291 Å, b = 8.225 Å, c = 13.159 Å, α = 89.00°, β = 87.64° and γ = 72.33° (Lin et al., Inorganic Chemistry, 2014; COD 4340761). The relaxed volume is 2.1% larger. In the measured cell, the relaxed fractional coordinates put every atom within 0.15 Å of its measured place.", "Measured: volume 14.35 Å³/atom (100 K, diffraction)."], "notes_on_the_results": {"notes": ["DFT reaches this structure both by itself and after a learned potential has taken the relaxation's first steps. No distortion of lower symmetry was looked for, except any that an order of spins or orbitals brings, so the crystal may be unstable against one.", "Through its 6 O, Tm1 shares corners with 2 Te and 4 S. Through its 7 O, Tm2 shares an edge with 1 Te, and corners with 3 Te and 4 S. Through its 3 O, Te1 shares corners with 3 Tm and 1 Te (Te–O–Te 116°). Through its 4 O, Te2 shares edges with 1 Tm and 1 Te, and corners with 2 Tm and 1 Te (Te–O–Te 116°). Through its 4 O, each S shares corners with 4 Tm.", "The formation energy is relative to hcp Tm (taken without spin, though weak 5d moments would lower that metal by about 25 meV per atom in r²SCAN with 4f frozen), trigonal Te, orthorhombic S₈ and O₂ molecules.", "The relaxed crystal is itself among the listed phases, and the Materials Project or the COD lists a sample in its space group.", "No moments survive from a start with parallel spins.", "The band gap is indirect, from a point near k = (0.41, 0.25, −0.15) to a point near k = (0.43, 0.25, 0). At their nearest, the two edges' k-points lie 0.07 Å⁻¹ apart. The least direct gap lies at a point near k = (0.44, 0.29, −0.02). Here k is in the reciprocal axes of the conventional cell.", "In VASP's r²SCAN, the gap with spin–orbit coupling is 4.22 eV, against 4.26 eV without it."]}, "run_times": {"relaxation_and_ground_state": ["The learned potential PET-OMat, first guess at the structure, which DFT may not use (38 atoms): 17 s on 4 vCPUs (AMD EPYC).", "Our DFT code, r²SCAN single point, 3 runs (38 atoms): from 19 s (24 k-points, spin-polarised) to 31 s (84 k-points) on 16 vCPUs (AMD EPYC), summing to 71 s.", "Our DFT code, r²SCAN relaxation, 2 runs (38 atoms): 17 s (12 k-points, 7 steps) and 31 s (24 k-points, 8 steps) on 16 vCPUs (AMD EPYC).", "Our DFT code, r²SCAN single point with band energies, 3 runs (38 atoms, 24 k-points): from 18 s (bands at 25 k-points) to 30 s (bands at 82 k-points) on 16 vCPUs (AMD EPYC), summing to 66 s."]}}